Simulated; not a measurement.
{"material": "amorphous Ti₀.₆Si₀.₄O₁.₄₅N₀.₃₆ on GaN", "family": "amorphous insulators on GaN and silicon carbide", "design": {"channel": "GaN", "host": "Ti", "guest": "Si", "share": 0.4, "nitrogen": 0.2}, "what": "band alignment of amorphous Ti₀.₆Si₀.₄O₁.₄₅N₀.₃₆ on GaN(0001)", "method": "The line-up is the mean of 10 stacks in r²SCAN, and the insulator's edges are the median of 6 vibrating cells in dielectric-dependent PBE0. All were quenched with the learned potential PET-MAD. The channel's edges are HSE06's, with spin–orbit coupling. The code is our DFT code, but for the channel's lattice and spin–orbit shift and the permittivity, which are VASP's. The interfaces are abrupt, with no interlayer. A stack has a gap if r²SCAN gives it over 0.3 eV at its one k-point. The others are averaged in, and the barriers are unsound if they are the majority. The optical permittivity is from r²SCAN in VASP.", "check_against_measurements": {"summary": "Barriers for holes were compared with 18 photoemission values from three groups, mostly of simple oxides on GaN. A change of insulator within one group's values was 0.63 eV off, against 1.03 eV for predicting no change, but among the metal oxides alone it was hardly better than predicting no change. Barriers for electrons failed the same check (1.6 eV off, no better than no change), and oxynitrides, the interface's own dipole and the other properties are unchecked.", "properties": {"barrier for holes": {"bar": "missed, with an error in a change of 0.63 eV, where 0.5 was allowed and predicting no change gives 1.03", "least_change_taken_as_resolved": "0.65 eV"}}, "failed": {"barrier for electrons": "an error in a change of 1.63 eV, against a bar of 0.50 and 1.60 for predicting no change"}}, "known_limit": "Against 12 measured cases on GaN and SiC, ten of this method's conduction edges were within about 0.8 eV, as often high as low. MgO's was about 3 eV too low, and that of an oxide of Al and Ti 1.5 eV too high. So a change in the barrier for electrons between insulators was no better than predicting none.", "caveats": ["By our own rule, a cell is partly crystallised if its cations' strongest Bragg peak is over half a perfect crystal's. Glassy ones have 0.15 to 0.4 of it, and some lie between.", "The hybrid's gaps of these glasses can miss those of real films by about 2 eV either way. Silica's is 9.9 eV against a measured 8.9 (Afanas'ev and Stesmans, 2000), and MgO's barriers on GaN are 2.3 eV for holes and 0.1 for electrons, against a measured 1.2 and 2.8 (Supardan and colleagues, 2019)."], "against_photoemission": "This very pair wasn't compared. In the check's TiO₂ on GaN, the insulator's conduction edge over the channel's valence edge is 0.53 eV above one group's measured value, and the barrier for holes is 0.34 eV above one group's measured value. Nitrogen moves the valence edge, and this design may miss by another amount.", "percent_of_stacks_with_a_gap": 90.0, "channel_gap_ev": 3.154, "values": {"electron_barrier_ev": 1.096, "hole_barrier_ev": 0.47, "insulator_gap_ev": 4.721, "density_g_cm3": 2.805, "optical_permittivity": 3.745}, "standard_errors_of_sampling": {"electron_barrier_ev": 0.102, "hole_barrier_ev": 0.105, "insulator_gap_ev": 0.106, "density_g_cm3": 0.066, "optical_permittivity": 0.081}, "partly_crystallised_but_counted_with_the_rest": {"stacks": "0 of 10", "cells_of_the_glass": "0 of 6"}, "definitions": "The barrier for holes is the channel's valence edge less the insulator's, and that for electrons is the insulator's conduction edge less the channel's. By our own rule, the glass's valence edge passes over one filled level for every 20 anions, which in oxides usually puts it 0.2 to 0.7 eV under the highest, and with nitrogen can put it further. Its conduction edge passes over up to as many empty levels that are spread over fewer than ten atoms.", "run_times": ["r²SCAN and HSE06 on the channel's crystal in our DFT code (4 atoms): 11 s on 16 vCPUs (Intel Xeon).", "melt, quench and vibrations of the glass with PET-MAD, 6 runs (113 atoms): 1,363 to 2,914 s each on 4 vCPUs (AMD EPYC, Intel Xeon).", "r²SCAN relaxation of the glass in our DFT code, 6 runs (113 atoms): 298 to 844 s each on 16 vCPUs (Intel Xeon).", "levels of the glass in our DFT code, once with HSE06 and twice with dielectric-dependent PBE0, 6 runs (113 atoms): 553 to 2,884 s each on 16 vCPUs (AMD EPYC, Intel Xeon).", "melt and quench of the insulator on the channel with PET-MAD, 10 runs (289 atoms): 1,116 to 4,372 s each on 16 vCPUs (AMD EPYC).", "r²SCAN relaxation of the stack in our DFT code, 10 runs (379 atoms): 285 to 872 s each on 16 vCPUs (AMD EPYC, Intel Xeon)."]}